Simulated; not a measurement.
{"formula": "PrHo3S6", "space_group": "P2_1/m", "property": "phonon spectrum", "method": {"name": "harmonic phonons by finite displacements in r²SCAN", "program": "Our DFT code for the forces and phonopy 4.13 for the interpolation, with our own scripts for the force constants and sums", "known_error": "In our tests of r²SCAN on insulators without moments, the highest optical frequency at Γ, without any longitudinal shift, was typically 1.3% from the measured one (91 crystals) and the entropy at 298 K 1.2% (62), with nine in ten within about 6 and 4%, but one soft polar mode was 30% too low."}, "notes": ["The force constants are from frozen waves at 8 distinct wavevectors, on a superlattice that is at least 7 Å across.", "The LO–TO splitting is from Born charges and ε∞ found by perturbation theory in our DFT code with r²SCAN.", "The optical frequencies at Γ are without the shift of the longitudinal modes.", "On a superlattice under 10 Å across the displacements may be off by 5% or more, since it has few of the long waves on which they rest.", "The sums over the modes are given whether or not the crystal survives to each temperature, and leave out anharmonicity and thermal expansion.", "The sums also lack the part of the 4f electrons that are held in the core.", "An instability between the calculated wavevectors could be missed, as could a weak one to a uniform strain.", "The Debye temperature is that of a Debye spectrum with the same mean frequency, and can lie far from the usual one, which rests on the sound waves.", "The dispersion's lines are in the reciprocal axes of the conventional cell, and run from Γ up to the wave that doubles the primitive cell. A point with * is interpolated, which is least sure for the lowest branches, and can make a real mode imaginary. At ζ = 0 the longitudinal modes have their shift for that direction. On a superlattice under 10 Å across, a low mode with * can be off by half or more, as one was in our test of HfVGe.", "Wavevectors q are in the reciprocal axes of the conventional cell.", "Our tests of these vibrations against measurement had no crystal with a partly filled 4f shell in the core.", "The remaining notes are on the crystal's structure and ground state.", "Pr and Ho are calculated as trivalent, with their 4f electrons held in the core, so those moments and levels are left out. Their PAW files are pslibrary's, regenerated with an added f projector that was set by agreement with VASP.", "The gap in r²SCAN is typically 20 to 30% too narrow, by our tests."], "values": {"has_imaginary_modes": false, "highest_frequency_cm-1": 351, "optical_frequencies_at_gamma_cm-1": [43, 59, 61, 62, 65, 67, 70, 71, 72, 77, 81, 82, 98, 101, 114, 119, 127, 127, 127, 134, 151, 174, 178, 181, 186, 187, 197, 201, 202, 203, 208, 214, 215, 217, 220, 220, 226, 227, 228, 231, 235, 245, 246, 248, 250, 251, 254, 264, 279, 287, 293, 297, 303, 307, 334, 335, 345], "highest_longitudinal_frequency_at_gamma_cm-1": 351, "frequencies_at_zone_boundary_cm-1": {"q = (1/2, 0, 0)": [28, 34, 35, 40, 57, 58, 58, 61, 68, 70, 72, 73, 77, 78, 80, 92, 96, 99, 125, 125, 134, 135, 141, 146, 172, 173, 186, 189, 193, 194, 197, 199, 210, 214, 214, 216, 217, 220, 227, 228, 231, 232, 232, 237, 246, 248, 250, 255, 255, 268, 269, 288, 292, 296, 300, 302, 318, 335, 339, 345], "q = (0, 0, 1/2)": [35, 35, 36, 40, 47, 57, 66, 69, 70, 71, 74, 75, 75, 80, 82, 82, 88, 97, 116, 123, 138, 139, 142, 145, 175, 176, 185, 188, 193, 196, 201, 205, 210, 210, 214, 216, 220, 222, 223, 224, 227, 230, 237, 240, 245, 248, 248, 250, 265, 265, 275, 282, 291, 295, 296, 299, 322, 332, 346, 349], "q = (1/2, 0, 1/2)": [37, 40, 46, 46, 50, 58, 62, 62, 63, 69, 70, 74, 76, 83, 84, 84, 103, 104, 109, 113, 133, 140, 142, 153, 170, 180, 184, 186, 187, 195, 203, 204, 206, 208, 214, 214, 216, 221, 223, 225, 230, 231, 234, 244, 244, 249, 250, 255, 259, 270, 272, 285, 289, 292, 302, 304, 323, 331, 342, 346], "q = (1/2, 1/2, 1/2)": [67, 67, 73, 73, 74, 74, 78, 78, 84, 84, 92, 92, 98, 98, 102, 102, 119, 119, 134, 134, 139, 139, 160, 160, 171, 171, 192, 192, 204, 204, 209, 209, 212, 212, 216, 216, 224, 224, 232, 232, 239, 239, 246, 246, 251, 251, 263, 263, 265, 265, 272, 272, 284, 284, 303, 303, 306, 306, 318, 318], "q = (0, 1/2, 1/2)": [68, 68, 72, 72, 75, 75, 77, 77, 87, 87, 92, 92, 94, 94, 101, 101, 123, 123, 132, 132, 144, 144, 158, 158, 171, 171, 191, 191, 203, 203, 211, 211, 213, 213, 217, 217, 226, 226, 231, 231, 239, 239, 245, 245, 252, 252, 256, 256, 267, 267, 274, 274, 285, 285, 303, 303, 307, 307, 316, 316], "q = (0, 1/2, 0)": [68, 68, 74, 74, 76, 76, 79, 79, 86, 86, 90, 90, 94, 94, 101, 101, 118, 118, 135, 135, 149, 149, 153, 153, 171, 171, 191, 191, 205, 205, 207, 207, 216, 216, 220, 220, 224, 224, 231, 231, 236, 236, 244, 244, 252, 252, 258, 258, 266, 266, 279, 279, 285, 285, 300, 300, 308, 308, 316, 316], "q = (1/2, 1/2, 0)": [68, 68, 74, 74, 75, 75, 82, 82, 85, 85, 89, 89, 92, 92, 101, 101, 123, 123, 131, 131, 145, 145, 157, 157, 170, 170, 191, 191, 206, 206, 208, 208, 211, 211, 219, 219, 226, 226, 230, 230, 239, 239, 241, 241, 251, 251, 262, 262, 271, 271, 275, 275, 283, 283, 302, 302, 305, 305, 318, 318]}, "dispersion_cm-1": {"(ζ, 0, 0)": {"ζ = 0": [0, 0, 0, 43, 59, 61, 62, 65, 67, 70, 71, 72, 77, 81, 82, 98, 101, 114, 120, 127, 127, 127, 134, 151, 174, 178, 186, 187, 192, 197, 201, 202, 203, 214, 215, 217, 220, 220, 222, 227, 228, 231, 235, 245, 246, 247, 248, 250, 254, 264, 278, 285, 292, 293, 300, 303, 317, 335, 338, 345], "ζ = 1/4*": [17, 19, 37, 41, 53, 56, 58, 60, 67, 72, 73, 76, 78, 81, 82, 92, 98, 106, 122, 125, 132, 133, 135, 150, 172, 177, 186, 188, 193, 197, 197, 200, 207, 214, 215, 216, 218, 220, 227, 227, 228, 231, 233, 241, 245, 248, 250, 253, 255, 264, 275, 287, 290, 296, 299, 303, 317, 335, 339, 345], "ζ = 1/2": [28, 34, 35, 40, 57, 58, 58, 61, 68, 70, 72, 73, 77, 78, 80, 92, 96, 99, 125, 125, 134, 135, 141, 146, 172, 173, 186, 189, 193, 194, 197, 199, 210, 214, 214, 216, 217, 220, 227, 228, 231, 232, 232, 237, 246, 248, 250, 255, 255, 268, 269, 288, 292, 296, 300, 302, 318, 335, 339, 345]}, "(0, ζ, 0)": {"ζ = 0": [0, 0, 0, 43, 59, 61, 62, 65, 67, 70, 71, 72, 77, 81, 82, 98, 101, 114, 119, 127, 127, 127, 134, 151, 174, 178, 181, 187, 197, 201, 202, 203, 208, 214, 215, 217, 219, 220, 226, 227, 228, 231, 235, 245, 245, 246, 250, 251, 254, 264, 279, 287, 293, 297, 303, 307, 310, 334, 335, 345], "ζ = 1/4*": [46, 48, 64, 66, 70, 71, 79, 80, 84, 89, 92, 94, 97, 97, 102, 102, 112, 114, 123, 126, 129, 134, 134, 137, 169, 175, 184, 190, 196, 207, 208, 210, 213, 216, 220, 221, 223, 226, 227, 229, 230, 237, 240, 243, 247, 254, 255, 257, 267, 267, 269, 282, 283, 294, 296, 300, 307, 322, 322, 327], "ζ = 1/2": [68, 68, 74, 74, 76, 76, 79, 79, 86, 86, 90, 90, 94, 94, 101, 101, 118, 118, 135, 135, 149, 149, 153, 153, 171, 171, 191, 191, 205, 205, 207, 207, 216, 216, 220, 220, 224, 224, 231, 231, 236, 236, 244, 244, 252, 252, 258, 258, 266, 266, 279, 279, 285, 285, 300, 300, 308, 308, 316, 316]}, "(0, 0, ζ)": {"ζ = 0": [0, 0, 0, 43, 59, 61, 62, 65, 67, 70, 71, 72, 77, 81, 82, 98, 101, 114, 119, 127, 127, 127, 135, 151, 174, 179, 186, 187, 194, 197, 201, 203, 206, 214, 215, 216, 217, 220, 220, 227, 228, 228, 235, 245, 246, 248, 250, 250, 254, 264, 279, 285, 290, 293, 298, 303, 312, 335, 345, 351], "ζ = 1/4*": [19, 20, 38, 42, 53, 53, 60, 66, 67, 71, 72, 76, 78, 82, 83, 92, 98, 104, 115, 123, 130, 135, 143, 148, 174, 178, 186, 187, 193, 198, 199, 206, 207, 211, 215, 217, 218, 221, 222, 226, 227, 229, 236, 243, 245, 248, 248, 250, 260, 265, 277, 284, 290, 294, 298, 300, 317, 334, 345, 350], "ζ = 1/2": [35, 35, 36, 40, 47, 57, 66, 69, 70, 71, 74, 75, 75, 80, 82, 82, 88, 97, 116, 123, 138, 139, 142, 145, 175, 176, 185, 188, 193, 196, 201, 205, 210, 210, 214, 216, 220, 222, 223, 224, 227, 230, 237, 240, 245, 248, 248, 250, 265, 265, 275, 282, 291, 295, 296, 299, 322, 332, 346, 349]}}, "density_of_states": {"bin_width_cm-1": 20, "percent_of_modes": [0, 1, 3, 11, 9, 6, 7, 3, 3, 5, 11, 12, 9, 6, 6, 5, 3, 1]}, "mean_frequency_cm-1": 184, "mean_frequency_by_element_cm-1": {"Pr": 112, "Ho": 106, "S": 236}, "debye_temperature_of_the_mean_frequency_K": 354, "widest_gap_cm-1": 8, "branch_groups": [{"branches": 24, "range_cm-1": [0, 160], "kinetic_energy_percent": {"Ho": 67, "Pr": 23}}, {"branches": 36, "range_cm-1": [168, 351], "kinetic_energy_percent": {"S": 94}}], "zero_point_energy_meV_per_atom": 34.3, "vibrational_free_energy_meV_per_atom": {"50 K": 34, "100 K": 30, "200 K": 12, "298 K": -16, "600 K": -145, "1000 K": -376}, "vibrational_entropy_J_per_K_mol_atoms": {"50 K": 3.4, "100 K": 10.6, "200 K": 23.2, "298 K": 32.1, "600 K": 48.8, "1000 K": 61.4}, "isochoric_heat_capacity_J_per_K_mol_atoms": {"50 K": 6.6, "100 K": 14.5, "200 K": 21.2, "298 K": 23.1, "600 K": 24.5, "1000 K": 24.8}, "isochoric_specific_heat_at_298_K_J_per_g_K": 0.279, "mean_on_site_force_constant_N_per_m": {"Pr": 119, "Ho": 138, "S": 111}, "rms_displacement_along_one_axis_at_298_K_Å": {"Pr": 0.08, "Ho": 0.084, "S": 0.086}, "rms_displacement_along_one_axis_at_0_K_Å": {"Pr": 0.035, "Ho": 0.034, "S": 0.05}, "rms_displacement_by_axis_at_298_K_Å": {"Pr": {"a": 0.082, "b": 0.075, "c": 0.084}, "Ho": {"a": 0.088, "b": 0.082, "c": 0.084}, "S": {"a": 0.086, "b": 0.086, "c": 0.085}}}, "structure": {"cell": {"a": 11.043, "b": 3.979, "c": 11.321, "beta": 108.8}, "sites": [["Pr", "2e", 0.0497, 0.25, 0.1954], ["Ho", "2e", 0.1615, 0.25, 0.5871], ["Ho", "2e", 0.4421, 0.25, 0.3328], ["Ho", "2e", 0.6797, 0.25, 0.0019], ["S", "2e", 0.1195, 0.25, 0.9635], ["S", "2e", 0.3943, 0.25, 0.558], ["S", "2e", 0.4778, 0.25, 0.1115], ["S", "2e", 0.7332, 0.25, 0.7715], ["S", "2e", 0.8024, 0.25, 0.2514], ["S", "2e", 0.918, 0.25, 0.5928]], "relaxed_in": "r²SCAN", "starting_structure": "a calculated one from the Materials Project"}, "ground_state": {"method": "r²SCAN", "program": "our DFT code", "energy_above_hull_meV_per_atom": 0, "magnetic_order_without_4f_moments": "none"}, "notes_on_the_results": {"notes": ["The zone's boundary is listed only where a wave doubles the cell. The softest mode there has 57% of its kinetic energy on Ho, 21% on S and 21% on Pr, and moves the atoms mostly along b."]}, "run_times": {"this_property": ["Our DFT code, r²SCAN single point, 161 runs: from 13 s (20 atoms, 64 k-points) to 64 s (40 atoms, 32 k-points) on 16 vCPUs, summing to 1.9 h.", "Our DFT code, r²SCAN DFPT permittivity and Born charges with their ground state (20 atoms, 48 k-points, 336-point k-mesh for the field's response in a reduced basis): 8.5 min on 16 vCPUs (AMD EPYC).", "phonopy, phonon spectrum and thermal properties from given force constants (20 atoms): 5 s on 4 vCPUs (AMD EPYC).", "phonopy, phonon density of states from given force constants (20 atoms): 2 s on 4 vCPUs (AMD EPYC).", "phonopy, phonon dispersion from given force constants (20 atoms): 2 s on 4 vCPUs (AMD EPYC).", "Together these used 33 vCPU-hours."]}}